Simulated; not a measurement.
{"formula": "Na4Pd3IrO8", "space_group": "C2/m", "property": "relaxed structure and formation energy", "method": {"name": "r²SCAN", "program": "Our DFT code, and our DFT code for spin–orbit coupling, in r²SCAN's locally collinear form", "known_error": "On oxides and halides in our tests, it missed measured formation enthalpies by 0.07 eV per atom and volumes by 1% on average. Its competing phases and elements may have used any of our builds. Put on one zero, their energies agreed within 0.13 meV per atom in nine of ten, but about one magnetic run in fifty ended in another state."}, "notes": ["A learned potential took the relaxation's first steps, and DFT finished it. No distortion of lower symmetry was looked for, except any that an order of spins or orbitals brings, so the crystal may be unstable against one.", "The values with spin–orbit coupling rest on a further run, with no atom moved and the spins started along c. All the others leave it out. In our tests on six compounds, our DFT code and VASP differed by 0.01 eV per atom on average in the coupling's effect on the formation energy.", "The hull is built from a list of measured and predicted phases of these elements, in the same method. Most of those were relaxed by a learned potential and then loosely by DFT, which in a few left the potential's cell as it was.", "In our tests the cohesive energies of 22 transition metals missed by 0.4 eV per atom on average, and a compound carries its elements' errors in proportion.", "A label such as Na1 counts that element's sites, in the structure's order.", "The formation energy is relative to bcc Na, fcc Pd (ferromagnetic in r²SCAN, unlike the real metal; the moments lower that metal by about 10 meV per Pd atom), fcc Ir and O₂ molecules.", "Our list of phases has no other structure of this formula, so none was compared.", "Its two gaps alone don't show whether spin–orbit coupling has inverted the bands.", "Without a U, r²SCAN can turn an insulating oxide or halide with moments into a metal.", "The magnetic orders were compared without spin–orbit coupling, which is strong on Ir, and can change which is lowest.", "r²SCAN can give a metal moments that are too large, or that the real one lacks, and can choose the wrong order."], "caution": "Some of these results are doubtful; see the notes after them.", "structure": {"cell": {"a": 11.686, "b": 6.05, "c": 5.98, "beta": 115.54}, "sites": [["Na", "2a", 0, 0, 0], ["Na", "2b", 0, 0.5, 0], ["Na", "4f", 0.25, 0.25, 0.5], ["Pd", "2c", 0, 0, 0.5], ["Pd", "4e", 0.25, 0.25, 0], ["Ir", "2d", 0, 0.5, 0.5], ["O", "4i", 0.1908, 0, 0.7488], ["O", "4i", 0.319, 0, 0.2541], ["O", "8j", 0.0355, 0.2499, 0.3155]], "relaxed_in": "r²SCAN", "before_relaxation": {"source": "a calculated one from the Alexandria database", "space_group": "C2/m", "cell": {"a": 11.891, "b": 6.148, "c": 6.069, "beta": 115.4}, "sites": [["Na", "2a", 0, 0, 0], ["Na", "2b", 0, 0.5, 0], ["Na", "4f", 0.25, 0.25, 0.5], ["Pd", "2c", 0, 0, 0.5], ["Pd", "4e", 0.25, 0.25, 0], ["Ir", "2d", 0, 0.5, 0.5], ["O", "4i", 0.1917, 0, 0.7521], ["O", "4i", 0.3199, 0, 0.2556], ["O", "8j", 0.0361, 0.2515, 0.3183]]}}, "values": {"formation_energy_eV_per_atom": -1.12, "energy_above_hull_meV_per_atom": 58, "cohesive_energy_eV_per_atom": 4.02, "band_gap_eV": 0.0, "states_at_fermi_level_per_eV_per_atom": 0.07, "unenhanced_sommerfeld_coefficient_mJ_per_K2_per_mol_of_atoms": 0.17, "density_g_per_cm3": 6.37, "volume_Å3_per_atom": 11.92, "magnetic_order": "ferromagnetic", "kind_of_order_is_decided_in_this_method": false, "net_moment_μB_per_formula_unit": 1.0, "formation_energy_with_spin_orbit_eV_per_atom": -1.132, "band_gap_with_spin_orbit_eV": 0.24, "dimensions_of_bonding": 3, "is_polar": false, "nearest_neighbours_Å": {"Ir–O": 1.99, "Pd–O": 2.02, "Na–O": 2.26}, "neighbours": {"Na1 and Na2": "4 O at 2.31 Å [NaO₄ square, angles 82 to 98°; more O from 3.09 Å]", "Na3": "6 O (2 at 2.26, 2 at 2.42 and 2 at 2.47 Å)", "Pd1": "6 O (4 at 2.02 and 2 at 2.08 Å) [PdO₆ octahedron, angles 83 to 97°]", "Pd2": "4 O (2 at 2.03 and 2 at 2.05 Å) [PdO₄ square, angles 84 to 96°]", "Ir": "6 O (2 at 1.99 and 4 at 2.02 Å) [IrO₆ octahedron, angles 83 to 97°]", "O1": "3 Pd (2 at 2.03 and 1 at 2.08 Å) and 2 Na at 2.42 Å", "O2": "1 Ir at 1.99 Å, 2 Pd at 2.05 Å and 2 Na at 2.47 Å", "O3": "1 Pd at 2.02 Å, 1 Ir at 2.02 Å (Pd–O–Ir 97°) and 3 Na (1 at 2.26 and 2 at 2.31 Å)"}, "shortest_distances_of_other_pairs_Å": {"Na–Pd": 2.99, "Na–Ir": 2.99, "Na–Na": 3.02, "Pd–Pd": 3.02, "Pd–Ir": 3.02}, "lowest_mixture_of_other_formulas": [{"formula": "Na3IrO4", "space_group": "C2/m", "share_of_atoms": 0.5, "formation_energy_eV_per_atom": -1.464, "structure_is_from": "our own calculations"}, {"formula": "NaPd3O4", "space_group": "Pm-3n", "share_of_atoms": 0.5, "formation_energy_eV_per_atom": -0.891, "structure_is_from": "the Materials Project"}], "energy_above_that_mixture_meV_per_atom": 58}, "notes_on_the_results": {"notes": ["The states at the Fermi level are averaged over about 0.1 eV. Its bands overlap so little that this average may be what gives it most of them, so they and the Sommerfeld coefficient are only rough.", "Another state ties with parallel spins, which are shown by convention.", "Through its 4 O, Na1 shares edges with 2 Na and 2 Pd, and corners with 4 Na (Na–O–Na 100°) and 4 Ir. Through its 4 O, Na2 shares edges with 2 Na and 2 Ir, and corners with 4 Na (Na–O–Na 100°) and 4 Pd. Through its 6 O, Na3 shares edges with 2 Na, 4 Pd and 2 Ir, and corners with 4 Na (Na–O–Na 100°) and 4 Pd. Through its 6 O, Pd1 shares edges with 6 Na and 2 Ir, and corners with 4 Na and 4 Pd (Pd–O–Pd 117°). Through its 4 O, Pd2 shares edges with 2 Na and 2 Pd, and corners with 4 Na, 2 Pd (Pd–O–Pd 117°) and 2 Ir. Through its 6 O, Ir shares edges with 6 Na and 2 Pd, and corners with 4 Na and 4 Pd.", "The magnetic order is undecided, since the lowest states are too close to rank with confidence.", "Any gap is under 0.05 eV, as the valence and conduction bands touch or nearly do. They are at most 0.03 eV apart.", "Spin–orbit coupling takes its largest spin moment from 0.44 to 0.18 μB.", "The run with the coupling has a gap of 0.24 eV, and the ground state has none without it, where one under 0.05 eV counts as none. The spins' common axis was held where it started, and another may be lower in energy.", "With spin–orbit coupling, Ir's spin density can point many ways within each atom, and r²SCAN has no unique form for that. The run with it takes the locally collinear form, which follows the spin's direction at each point. The gap and Ir's spin can depend strongly on that choice, and on the code. The projected form, which is our DFT code's default and takes only the spin along one axis, tends to give narrower gaps, and the multicollinear form wider ones. None is known to be the most accurate. We haven't tested this form's energies or densities of states against another code."]}, "run_times": {"relaxation_and_ground_state": ["The learned potential PET-MAD, first guess at the structure, which DFT may not use (16 atoms): 13 s on 4 vCPUs (Intel Xeon).", "Our DFT code, r²SCAN single point, 2 runs (16 atoms): 11 s (120 k-points, light settings) and 16 s (48 k-points, spin-polarised) on 4 vCPUs (AMD EPYC).", "Our DFT code, r²SCAN single point, 17 runs (spin-polarised): from 7 s (16 atoms, 120 k-points, light settings) to 81 s (32 atoms, 256 k-points) on 16 vCPUs, summing to 6.7 min.", "Our DFT code, r²SCAN relaxation (16 atoms, 216 k-points, spin-polarised, 5 steps): 20 s on 16 vCPUs (Intel Xeon).", "Our DFT code, r²SCAN single point with band energies, 3 runs (16 atoms, 512 k-points, spin-polarised): from 22 s (bands at 17 k-points) to 1.7 min (bands at 342 k-points) on 16 vCPUs (Intel Xeon), summing to 2.5 min.", "Our DFT code, r²SCAN single point with band energies (16 atoms, 5×5×5 k-mesh, bands at 15 k-points, with the density of states on a finer mesh, spin-polarised): 6.4 min on 4 vCPUs (Intel Xeon).", "Our DFT code, r²SCAN+SOC single point with band energies (16 atoms, 5×5×5 k-mesh, bands at 15 k-points, with a search for the band edges over many further k-points, with the density of states on a finer mesh): 41 min on 4 vCPUs (Intel Xeon).", "Together these used 5.8 vCPU-hours."]}}